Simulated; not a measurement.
{"formula": "Ba2RhP", "space_group": "Amm2", "property": "relaxed structure and formation energy", "method": {"name": "r²SCAN+rVV10", "program": "dft"}, "notes": ["A learned potential took the relaxation's first steps, and DFT finished it. No distortion of lower symmetry was looked for, except any that an order of spins or orbitals brings, so the crystal may be unstable against one.", "The hull is built from a list of measured and predicted phases of these elements, in the same method. Most of those were relaxed by a learned potential and then loosely by DFT, which in a few left the potential's cell as it was.", "In our tests the cohesive energies of 22 transition metals missed by 0.4 eV per atom on average, and a compound carries its elements' errors in proportion.", "The states at the Fermi level are averaged over about 0.1 eV.", "A label such as Ba1 counts that element's sites, in the structure's order.", "The formation energy is relative to bcc Ba, fcc Rh and black P (measured enthalpies usually start from red P or else from white P, which lies higher).", "Our list of phases has no other structure of this formula, so none was compared."], "structure": {"cell": {"a": 4.528, "b": 4.793, "c": 10.424}, "sites": [["Ba", "2a", 0, 0, 0], ["Ba", "2b", 0.5, 0, 0.2962], ["Rh", "2a", 0, 0, 0.6822], ["P", "2b", 0.5, 0, 0.6063]], "relaxed_in": "r²SCAN+rVV10", "before_relaxation": {"source": "a calculated one from the Alexandria database", "space_group": "Amm2", "cell": {"a": 4.52, "b": 4.865, "c": 10.751}, "sites": [["Ba", "2a", 0, 0, 0], ["Ba", "2b", 0.5, 0, 0.2939], ["Rh", "2a", 0, 0, 0.6832], ["P", "2b", 0.5, 0, 0.6046]]}}, "values": {"formation_energy_eV_per_atom": -0.852, "energy_above_hull_meV_per_atom": 36, "cohesive_energy_eV_per_atom": 4.31, "band_gap_eV": 0.0, "states_at_fermi_level_per_eV_per_atom": 0.2, "unenhanced_sommerfeld_coefficient_mJ_per_K2_per_mol_of_atoms": 0.48, "density_g_per_cm3": 6.0, "volume_Å3_per_atom": 28.28, "magnetic_order": "none", "dimensions_of_bonding": 3, "is_polar": true, "nearest_neighbours_Å": {"Rh–P": 2.4, "Ba–Rh": 3.06, "Ba–P": 3.11}, "neighbours": {"Ba1": "3 Rh (2 at 3.06 and 1 at 3.31 Å), 4 P at 3.48 Å and 6 Ba (2 at 3.83 and 4 at 3.92 Å)", "Ba2": "3 P (2 at 3.11 and 1 at 3.23 Å), 4 Rh at 3.50 Å and 6 Ba (2 at 3.83 and 4 at 3.92 Å)", "Rh": "2 P at 2.40 Å (141° apart) and 3 Ba (2 at 3.06 and 1 at 3.31 Å)", "P": "2 Rh at 2.40 Å (141° apart) and 7 Ba (2 at 3.11, 1 at 3.23 and 4 at 3.48 Å)"}, "lowest_mixture_of_other_formulas": [{"formula": "BaRhP", "space_group": "P2_13", "share_of_atoms": 0.545, "formation_energy_eV_per_atom": -1.136, "structure_is_by_analogy": true}, {"formula": "Ba3Rh", "space_group": "C2/m", "share_of_atoms": 0.273, "formation_energy_eV_per_atom": -0.191, "structure_is_by_analogy": true}, {"formula": "Ba5P3", "space_group": "P6_3/mcm", "share_of_atoms": 0.182, "formation_energy_eV_per_atom": -1.191, "structure_is_by_analogy": true}], "energy_above_that_mixture_meV_per_atom": 36}, "notes_on_the_results": {"notes": ["Through its 4 P, Ba1 shares edges with 6 Ba, and corners with 12 Ba (Ba–P–Ba 71 to 143°). Through its 3 P, Ba2 shares edges with 2 Ba, and corners with 14 Ba (Ba–P–Ba 71 to 137°). That count leaves out Rh.", "No lower state came from starting with parallel or opposed spins.", "It has no gap, as the valence and conduction bands overlap, by at least 0.25 eV."], "on_the_method": {"known_error": "On compounds with a large volume per atom in our tests, it missed measured formation enthalpies by 0.06 eV per atom and volumes by 1.7% on average. Its competing phases and elements may have used any of our builds. Put on one zero, their energies agreed within 0.13 meV per atom in nine of ten, but about one magnetic run in fifty ended in another state."}}, "run_times": {"relaxation_and_ground_state": ["The learned potential PET-MAD, first guess at the structure, which DFT may not use (4 atoms): 11 s on 4 vCPUs (AMD EPYC).", "r²SCAN+rVV10 single point, 6 runs: from 5 s (4 atoms, 288 k-points, light settings) to 16 s (8 atoms, 144 k-points, spin-polarised, light settings) on 4 vCPUs, summing to 69 s.", "r²SCAN+rVV10 single point, 2 runs (8 atoms, 144 k-points, spin-polarised, light settings): 13 to 15 s each on 16 vCPUs (Intel Xeon).", "r²SCAN+rVV10 relaxation (4 atoms, 320 k-points, 6 steps): 21 s on 4 vCPUs (Intel Xeon).", "r²SCAN+rVV10 relaxation (4 atoms, 2,000 k-points, 5 steps): 34 s on 16 vCPUs (Intel Xeon).", "r²SCAN+rVV10 single point with band energies, 2 runs (4 atoms, 420 k-points): 7 s (bands at 335 k-points) and 17 s (bands at 1,088 k-points) on 16 vCPUs.", "r²SCAN+rVV10 single point with band energies, 2 runs (4 atoms, 420 k-points): 7 s (bands at 20 k-points) and 8 s (bands at 49 k-points) on 4 vCPUs (AMD EPYC).", "Together these used 31 vCPU-minutes."]}}